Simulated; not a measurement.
{"formula": "Na2Cu2TeO6", "space_group": "C2/m", "property": "orbital make-up of the electronic states", "method": {"name": "r²SCAN+U (U = 3 eV on Cu), with Löwdin's projections of the states", "program": "our DFT code", "known_error": "In our tests on eleven compounds of Cr to Ni, VASP's U, which acts on other orbitals than our DFT code's, gave the d states 1 to 9 points more of the valence edge, in one made the lowest empty state another band's, and moved the d states' centre up by up to 0.4 eV and the anion's p down by up to 0.6 in the five where those were compared, while another choice of orbitals often changes a share by 10 to 60% of itself."}, "notes": ["Our DFT code projects the states on free atoms' orbitals, made orthogonal by Löwdin's method, and our own script averages over energy, so counts and shares are approximate.", "A shell's centre is the mean energy of the middle 80% of its filled states, over all its element's atoms, and its marks are the means around their 10% and 90% points. Its count includes its share of the bonds, so a formally empty shell has one too.", "What a shell has below the lowest energy that is counted, as in the 2s bands of N, O and F, is left out, so its count can be short.", "Energies are from the valence-band top, and states are counted down to −12 eV, or −17 for Te 5s. A shell may have gaps between its marks, so its centre is a mean and needn't be a level. Weight in a distant band can pull a mark far out, and the centre too.", "The U lowers the filled states of the shell that it acts on and raises the empty ones, so these figures depend on its size.", "The shares of the highest filled and the lowest empty state are means over any states that are degenerate with them. Those within 0.3 eV can differ, since a flatter band nearby can outweigh that state.", "The rest of the states lies in shells that aren't named, such as most elements' outer s, or in no orbital, as between the atoms. Most metals' empty p shells aren't projected on, so their neighbours' counts and shares take in part of that weight.", "These states are calculated without spin–orbit coupling, which would split Te 5p.", "The remaining notes are on the crystal's structure and ground state.", "In our tests on ten oxides and oxychlorides of divalent Cu, the gap in r²SCAN with a U missed measured ones by 0.4 eV on average, and was from 1.0 too narrow to 0.4 too wide.", "r²SCAN+U can choose the wrong magnetic order, or give one to a crystal that really has none."], "caution": "The crystal's structure or ground state is in some doubt; see the notes after the results.", "structure": {"cell": {"a": 5.737, "b": 8.66, "c": 5.93, "beta": 114.17}, "sites": [["Na", "4g", 0, 0.1846, 0], ["Cu", "4h", 0, 0.3353, 0.5], ["Te", "2c", 0, 0, 0.5], ["O", "4i", 0.2428, 0, 0.3376], ["O", "8j", 0.1917, 0.1633, 0.7147]], "relaxed_in": "r²SCAN+U (U = 3 eV on Cu)", "starting_structure": "a measured one from the Crystallography Open Database"}, "values": {"filled_shells": {"Cu 3d": {"electrons_per_atom": 9.2, "centre_eV": -3.17, "lower_mark_eV": -5.3, "upper_mark_eV": -1.1}, "Te 5s": {"electrons_per_atom": 0.7, "centre_eV": -9.49, "lower_mark_eV": -9.7, "upper_mark_eV": -8.1}, "Te 5p": {"electrons_per_atom": 1.3, "centre_eV": -5.51, "lower_mark_eV": -6.3, "upper_mark_eV": -3.1}, "O 2p": {"electrons_per_atom": 5.1, "centre_eV": -2.72, "lower_mark_eV": -5.7, "upper_mark_eV": -0.6}}, "shares_within_0.3_eV_of_the_valence_band_top_percent": {"O 2p": 76, "Cu 3d": 22, "the rest": 2}, "shares_within_0.3_eV_of_the_conduction_band_bottom_percent": {"Cu 3d": 64, "O 2p": 31, "Te 5p": 1, "the rest": 4}, "shares_of_the_highest_filled_state_percent": {"O 2p": 77, "Cu 3d": 20, "the rest": 2}, "shares_of_the_lowest_empty_state_percent": {"Cu 3d": 65, "O 2p": 28, "Te 5p": 2, "the rest": 6}}, "ground_state": {"method": "r²SCAN+U", "program": "our DFT code", "energy_above_hull_meV_per_atom": 0, "magnetic_order": "antiferromagnetic"}, "notes_on_the_results": {"notes": ["The remaining notes are on the crystal's structure and ground state.", "The electrons with a U may settle in several states, and this is the lowest that a search found in this cell."]}, "run_times": {"this_property": ["Our DFT code, r²SCAN+U single point with density of states (22 atoms, 75 k-points, 770-point k-mesh for the density of states, spin-polarised): 7.3 min on 16 vCPUs (AMD EPYC)."]}}